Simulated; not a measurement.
{"formula": "CsAgTcCl6", "space_group": "P-31c", "property": "electric field gradients and quadrupole couplings", "method": {"name": "r²SCAN+rVV10", "program": "dft", "known_error": "In our tests on 74 crystals, none a known magnet or with a U, 83 quadrupole couplings lay typically 10% from the measured ones, but small ones can be far off, and in four salts with nearly degenerate d orbitals Fe's Mössbauer splittings were mostly 1.6 to 3 times too large."}, "notes": ["The gradients are for atoms at rest. Vzz is the tensor's principal value of largest size. A coupling is the size of eQVzz/h, for the isotope's tabulated quadrupole moment Q (Stone, IAEA, INDC(NDS)-0833, 2021).", "The gradients are those of the magnetic state, whose order, uneven filling of the orbitals or slight distortion can give a site a gradient or an asymmetry that the structure's symmetry forbids. Where it makes a site's atoms differ, the largest is given. An NQR line leaves out the hyperfine field of that order, which would split it.", "The remaining notes are on the crystal's structure and ground state.", "Without a U, the gap in r²SCAN+rVV10 of a compound with moments on an open d shell can be several times too narrow.", "r²SCAN+rVV10 can choose the wrong magnetic order, or give one to a crystal that really has none."], "values": {"sites": {"Cs": {"Vzz_1e21_V_per_m2": -5.95, "asymmetry": 0.0, "isotope": "133Cs", "quadrupole_coupling_size_MHz": 0.494, "highest_NQR_line_MHz": 0.106}, "Ag": {"Vzz_1e21_V_per_m2": 2.62, "asymmetry": 0.0}, "Tc": {"Vzz_1e21_V_per_m2": -0.121, "asymmetry": 0.05, "isotope": "99Tc", "quadrupole_coupling_size_MHz": 0.378, "highest_NQR_line_MHz": 0.063}, "Cl": {"Vzz_1e21_V_per_m2": 14.4, "asymmetry": 0.33, "Vzz_axis": "towards a neighbouring Tc", "isotope": "35Cl", "quadrupole_coupling_size_MHz": 28.4, "highest_NQR_line_MHz": 14.4}}}, "structure": {"cell": {"a": 6.713, "c": 14.93}, "sites": [["Cs", "2b", 0, 0, 0], ["Ag", "2c", "1/3", "2/3", 0.25], ["Tc", "2d", "2/3", "1/3", 0.25], ["Cl", "12i", 0.0408, 0.3863, 0.658]], "relaxed_in": "r²SCAN+rVV10", "starting_structure": "a calculated one from the Alexandria database"}, "ground_state": {"method": "r²SCAN+rVV10", "program": "dft", "energy_above_hull_meV_per_atom": 78, "magnetic_order": "antiferromagnetic"}, "notes_on_the_results": {"notes": ["By Löwdin's projections, Cl's p orbital along the axis of Vzz holds 1.64 electrons, and the two across it 1.89 each on average. These counts move charge from anions to cations, so they compare only between sites with like neighbours, and to about 0.03 electron. In our tests such counts followed large changes of a gradient, but not always those of about 10%."]}, "run_times": {"this_property": ["r²SCAN+rVV10 single point with electric field gradients (36 atoms, 54 k-points, spin-polarised): 43 s on 16 vCPUs (AMD EPYC).", "r²SCAN+rVV10 single point (36 atoms, 54 k-points, spin-polarised): 2.4 min on 16 vCPUs (Intel Xeon).", "Together these used 50 vCPU-minutes."]}}